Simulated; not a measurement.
{"fragment": "CH3CH(CH3)NCHCH3", "formula": "C5H11N", "face": "Ni₂Al₃(10-11)", "about": "Part of a network of reactions for the thermal atomic layer deposition of Ni2Al3 on itself. The slab was cut from the crystal at rev-vdW-DF2's lattice (a = 4.023, c = 4.895 Å), and is 8.5 Å thick, with its lowest 56% of atoms held and Al outermost. In rev-vdW-DF2 it had the lowest surface energy of 27 endings of 9 low-index faces that aren't polar, each in its smallest cell, at chemical potentials midway between those of the film's equilibria with its two neighbouring solids. In rev-vdW-DF2's tests of this slab with Cl, CO and an adatom, a finer k-mesh than the energies' moved an energy of adsorption by up to 0.01 eV (0.9%), a wider cell (where the site was the same) by 0.01 eV (0.9%), and more held layers by 0.04 eV (2.9%), where the percentages are of those energies' mean size.", "method": "Plane-wave PAW DFT. rev-vdW-DF2 made the structures and vibrations, from starts that learned potentials proposed, and r²SCAN+rVV10, optB88-vdW and RPBE are single points on those structures. optB88-vdW is close kin to rev-vdW-DF2, so their agreement shows little, and RPBE has no dispersion, so it binds large fragments too weakly. A star marks what is adsorbed. Each fragment is alone in its cell on a clean face, where a film that grows is crowded and rough. Energies are electronic, with no zero-point energy unless they say so. The slab is Al60Ni30, with its lowest 50 atoms held, in a cell of 1.21 nm² by 25 Å, with a dipole correction. Its k-mesh is 2×2 shifted for structures and 3×3 for energies, which are extrapolated from a Gaussian smearing of 0.2 eV. Each energy had a search for lower electronic states. rev-vdW-DF2's also tested for a magnet, and the other methods have spin only where it found one. Free molecules and solids were relaxed in rev-vdW-DF2 too, in cells and meshes of their own, and each method has one cutoff for them and the slab. Atoms count as bonded within 1.22 times the sum of their covalent radii plus 0.1 Å, and hollows of different stacking aren't told apart. Wavenumbers are with the slab held still, so by the reduced mass the stretch of a bond to one of its atoms is too low, by up to about half where that atom is much the lighter.", "search": "The learned potential PET-MAD relaxed 112 starts, which were made by docking it at random sites. It then tried 96 changes to the lowest. Another learned potential relaxed 144 more starts. DFT relaxed 5 of the proposed structures.", "known_errors": ["Against 9 binding energies of H, O and small molecules on Ru, Rh and Ir, derived from measurements, the mean absolute error was 0.33 eV (29% of the mean size) in rev-vdW-DF2, 0.49 (43%) in r²SCAN+rVV10, 0.33 (29%) in optB88-vdW and 0.29 (25%) in RPBE. In rev-vdW-DF2, all of them were too strong. RPBE's error is mostly that of NH₃ and two alkanes, which it binds too weakly or not at all. In rev-vdW-DF2, 7 differences between them of over 0.2 eV (0.61 on average) were 25% off, and 100% had the right sign. So rev-vdW-DF2 missed our pass mark (0.2 eV and 25%, with differences under 50% off and 85% right in sign). Trends between faces are barely tested. No measured case had a halogen, a precursor or a large ligand, or was on Mo or a compound.", "A random 75 early fragments were searched again, about three times as hard and from another seed. In rev-vdW-DF2 that found a state over 0.1 eV lower (3% of a mean formation energy) in 6 of them, by at most 0.8 eV. The larger ones among them had had about 50 to 65 starts on PET-MAD, where later ones have 112."], "adsorption_energy_eV": {"reaction": "CH3CH(CH3)NCHCH3(g) → CH3CH(CH3)NCHCH3*", "rev-vdW-DF2": -2.25, "r²SCAN+rVV10": -2.36, "optB88-vdW": -2.36, "RPBE": -1.06, "range": "1.30 eV, 65% of their mean size (0.11 eV without RPBE)", "signs": "agree"}, "formation_energy_eV": {"reaction": "5 CH4(g) + NH3(g) → CH3CH(CH3)NCHCH3* + 6 H2(g)", "rev-vdW-DF2": 2.28, "r²SCAN+rVV10": 2.77, "optB88-vdW": 2.12, "RPBE": 4.18, "range": "2.06 eV, 73% of their mean size (0.65 eV without RPBE)", "signs": "agree"}, "desorption": {"about": "Whole, by detailed balance with an ideal gas, assuming that every collision sticks with no barrier, on 15 sites a nm². It may react sooner. The adsorbate's atoms vibrate harmonically on a rigid slab, with imaginary modes and those under 50 cm⁻¹ raised to that, which understates the entropy of what is loosely bound.", "°C": [200, 300, 400], "rev-vdW-DF2_zero_point_change_on_adsorbing_eV": 0.03, "free_energy_of_adsorption_at_10_Pa_eV": {"rev-vdW-DF2": [-0.79, -0.5, -0.2], "r²SCAN+rVV10": [-0.9, -0.61, -0.32], "optB88-vdW": [-0.91, -0.61, -0.32], "RPBE": [0.39, 0.69, 0.98]}, "log10_rate_constant_per_s": {"rev-vdW-DF2": [-4.5, -0.5, 2.3], "r²SCAN+rVV10": [-5.7, -1.4, 1.5], "optB88-vdW": [-5.7, -1.5, 1.5], "RPBE": [8.1, 10.0, 11.2], "range": [13.8, 11.5, 9.7], "range_without_RPBE": [1.2, 1.0, 0.8]}}, "in_rev-vdW-DF2": {"bonded": "C to 1 Al; N to 2 Al", "bonds_to_the_slab_Å": {"C5–Al(s)": [2.1], "N7–Al(s)": [1.99, 2.1]}, "own_bonds_Å": {"C1–C5": 1.53, "C5–N7": 1.51, "N7–C8": 1.5, "C8–C10": 1.53, "C8–C14": 1.53}, "bader_charge_e": -1.57, "bader_charges_e": {"C1": 0.01, "C5": -0.3, "N7": -1.45, "C8": 0.31, "C10": 0.01, "C14": 0.02}, "work_function_eV": {"clean": 3.87, "with_it": 3.57}, "largest_move_of_a_slab_atom_Å": 0.43, "wavenumbers_cm-1": "69 80 97 106 184 199 212 218 255 272 295 381 398 453 546 635 745 827 894 905 922 930 998 1053 1095 1111 1133 1152 1288 1309 1332 1346 1349 1367 1411 1423 1430 1442 1446 1451 2830 2875 2891 2919 2936 2949 2973 2981 2999 3010 3027", "poses_and_their_eV_above_it_on_the_structures_mesh": [["C to 1 Al; N to 2 Al", 0.0], ["C to 1 Al; N to 2 Al", 0.07], ["C to 1 Al; N to 2 Al", 0.22], ["C to 1 Al; N to 2 Al", 0.26], ["C to 1 Al; N to 2 Al", 0.48]], "structure_Å": "C1 0.00 0.00 2.95; H2 -0.59 0.93 3.05; H3 0.15 -0.41 3.96; H4 1.00 0.29 2.57; C5 -0.70 -0.97 2.00; H6 -1.64 -1.32 2.49; N7 0.10 -2.21 1.65; C8 0.40 -3.17 2.77; H9 0.60 -4.13 2.25; C10 1.69 -2.82 3.53; H11 2.53 -2.65 2.84; H12 1.58 -1.93 4.16; H13 1.96 -3.67 4.19; C14 -0.78 -3.40 3.71; H15 -0.99 -2.52 4.33; H16 -1.68 -3.67 3.14; H17 -0.54 -4.24 4.38; Al(s) -1.39 -0.12 0.21; Al(s) -0.90 -2.94 0.09; Al(s) 1.64 -2.05 0.24"}, "run_times": ["a search for a fragment's poses with the learned potential PET-MAD (107 atoms): 954 s on 16 vCPUs (Intel Xeon).", "relaxations with a learned potential, and not DFT (107 atoms): 30 s on one shared H100.", "rev-vdW-DF2 relaxation of a slab, 6 runs (90 to 107 atoms): 31 to 249 s each on 16 vCPUs (AMD EPYC, Intel Xeon).", "rev-vdW-DF2 single point on a slab, with a search for lower electronic states, 3 runs (90 to 107 atoms): 43 to 650 s each on 16 vCPUs (AMD EPYC, Intel Xeon).", "r²SCAN+rVV10 single point on a slab, with a search for lower electronic states, 2 runs (90 to 107 atoms): 135 to 288 s each on 16 vCPUs (AMD EPYC, Intel Xeon).", "optB88-vdW single point on a slab, with a search for lower electronic states, 2 runs (90 to 107 atoms): 32 to 113 s each on 16 vCPUs (AMD EPYC, Intel Xeon).", "RPBE single point on a slab, with a search for lower electronic states, 2 runs (90 to 107 atoms): 42 to 100 s each on 16 vCPUs (AMD EPYC, Intel Xeon).", "rev-vdW-DF2 force constants of an adsorbate by finite differences in the DFT code, 3 runs (107 atoms): 444 to 998 s each on 16 vCPUs (AMD EPYC, Intel Xeon)."]}